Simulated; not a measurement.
{"formula": "LaMg9Ga3", "space_group": "C2/m", "property": "relaxed structure and formation energy", "method": {"name": "r²SCAN", "program": "dft", "known_error": "On alloys and other crystals with few anions or none in our tests, it missed measured formation enthalpies by 0.05 eV per atom and volumes by 1.5% on average. Its competing phases and elements may have used any of our builds. Put on one zero, their energies agreed within 0.13 meV per atom in nine of ten, but about one magnetic run in fifty ended in another state."}, "notes": ["A learned potential took the relaxation's first steps, and DFT finished it. No distortion of lower symmetry was looked for, except any that an order of spins or orbitals brings, so the crystal may be unstable against one.", "The hull is built from a list of measured and predicted phases of these elements, in the same method. Most of those were relaxed by a learned potential and then loosely by DFT, which in a few left the potential's cell as it was.", "The states at the Fermi level are averaged over about 0.1 eV.", "A label such as Mg1 counts that element's sites, in the structure's order.", "The formation energy is relative to double hcp La, hcp Mg and α-Ga.", "Our list of phases has no other structure of this formula, so none was compared."], "values": {"formation_energy_eV_per_atom": -0.187, "energy_above_hull_meV_per_atom": 52, "cohesive_energy_eV_per_atom": 2.33, "band_gap_eV": 0.0, "states_at_fermi_level_per_eV_per_atom": 0.35, "unenhanced_sommerfeld_coefficient_mJ_per_K2_per_mol_of_atoms": 0.82, "density_g_per_cm3": 3.35, "volume_Å3_per_atom": 21.6, "magnetic_order": "none", "dimensions_of_bonding": 3, "is_polar": false, "nearest_neighbours_Å": {"Mg–Ga": 2.84, "Mg–Mg": 2.93, "La–Mg": 3.48}, "neighbours": {"La": "14 Mg at 3.48 to 3.79 Å and 6 Ga (4 at 3.77 and 2 at 3.81 Å)", "Mg1": "2 Ga at 2.85 Å, 8 Mg (4 at 2.93 and 4 at 3.06 Å) and 2 La at 3.79 Å [icosahedron]", "Mg2": "3 Ga (1 at 2.84, 1 at 2.85 and 1 at 2.90 Å), 7 Mg at 2.93 to 3.25 Å and 2 La at 3.56 and 3.58 Å [distorted icosahedron]", "Mg3": "10 Mg at 2.96 to 3.58 Å, 3 Ga (1 at 2.99, 1 at 3.01 and 1 at 3.06 Å) and 1 La at 3.48 Å", "Ga1": "10 Mg (2 at 2.85, 4 at 2.90 and 4 at 3.06 Å) and 2 La at 3.81 Å [icosahedron]", "Ga2": "8 Mg at 2.84 to 3.01 Å, 2 Ga at 2.85 Å and 2 La at 3.77 Å [icosahedron]"}, "lowest_mixture_of_other_formulas": [{"formula": "LaMg2Ga2", "space_group": "I4/mmm", "share_of_atoms": 0.385, "formation_energy_eV_per_atom": -0.523, "structure_is_from": "OQMD"}, {"formula": "Mg", "share_of_atoms": 0.346}, {"formula": "Mg5Ga2", "space_group": "Ibam", "share_of_atoms": 0.269, "formation_energy_eV_per_atom": -0.142, "structure_is_from": "the Materials Project"}], "energy_above_that_mixture_meV_per_atom": 52}, "structure": {"cell": {"a": 5.707, "b": 13.971, "c": 7.583, "beta": 111.76}, "sites": [["La", "2a", 0, 0, 0], ["Mg", "2c", 0, 0, 0.5], ["Mg", "8j", 0.1027, 0.39, 0.2125], ["Mg", "8j", 0.1741, 0.1778, 0.3465], ["Ga", "2d", 0, 0.5, 0.5], ["Ga", "4e", 0.25, 0.25, 0]], "relaxed_in": "r²SCAN", "before_relaxation": {"source": "a calculated one from the Alexandria database", "space_group": "C2/m", "cell": {"a": 5.7, "b": 14.109, "c": 7.633, "beta": 111.41}, "sites": [["La", "2a", 0, 0, 0], ["Mg", "2c", 0, 0, 0.5], ["Mg", "8j", 0.1032, 0.3913, 0.2129], ["Mg", "8j", 0.174, 0.177, 0.3493], ["Ga", "2d", 0, 0.5, 0.5], ["Ga", "4e", 0.25, 0.25, 0]]}}, "notes_on_the_results": {"notes": ["No moments survive from a start with parallel spins."]}, "run_times": {"relaxation_and_ground_state": ["The learned potential PET-MAD, first guess at the structure, which DFT may not use (13 atoms): 10 s on 4 vCPUs (AMD EPYC).", "r²SCAN single point, 2 runs (13 atoms): 16 s (144 k-points, light settings) and 20 s (36 k-points, spin-polarised) on 4 vCPUs (AMD EPYC).", "r²SCAN single point, 2 runs (13 atoms): 10 s (144 k-points, spin-polarised, light settings) and 15 s (375 k-points) on 16 vCPUs (AMD EPYC).", "r²SCAN relaxation, 2 runs (13 atoms): 16 s (160 k-points, 5 steps) and 25 s (375 k-points, 4 steps) on 16 vCPUs (AMD EPYC).", "r²SCAN single point with band energies (13 atoms, 192 k-points, bands at 243 k-points): 19 s on 16 vCPUs (AMD EPYC).", "Together these used 26 vCPU-minutes."]}}